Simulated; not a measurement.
{"formula": "Bi6ZnO8(SO4)2", "space_group": "C2", "property": "surface energy and band edges", "of": {"face": "(2 0 -1)", "terminations": ["Bi, with O at 0.70 Å beneath it as cut", "Bi, with Bi at 0.09 Å and O at 1.02 Å beneath it as cut"]}, "method": {"name": "r²SCAN on a slab, with HSE06 for the band edges that are marked so", "program": "dft", "known_error": "In our tests on ten faces, ionisation energies were on average 0.4 eV off in HSE06 and 0.8 in r²SCAN, and up to 1.1 and 1.7 too low (MgO), and seven faces' affinities 0.3 and 0.4 eV off on average, and up to 0.9 and 1.2; the surface energy is untested."}, "notes": ["The band edges are the crystal's own, and leave out the face's states in the gap, which either side may hold.", "The cut parts a slightly buckled plane of atoms, and a face that ends in the whole plane can have very different values.", "The cut breaks 6.3 Bi–O (2.16 to 2.32 Å) bonds per nm², besides 16.9 Bi–O (2.85 to 3.06 Å) contacts, for the two new faces together.", "The slab's two sides differ, so its energy and stress are their means, and any pair of numbers is in the order of the terminations.", "The slab is bare and stoichiometric. A learned potential (PET-OMat) chose its cut and starting positions, from which r²SCAN relaxed it, with its middle held. A reconstruction may have been missed.", "The remaining notes are on the crystal's structure and ground state.", "With spin–orbit coupling a gap in r²SCAN is usually too narrow, so it needn't be nearer the real one than the gap without."], "caution": "Some of these results are doubtful; see the notes after them.", "values": {"mean_surface_energy_J_per_m2": 0.7, "ionisation_energy_eV": [5.56, 4.55], "electron_affinity_eV": [2.08, 1.07], "ionisation_energy_hse06_eV": [6.06, 5.03], "electron_affinity_hse06_eV": [1.83, 0.81], "empty_surface_states_below_conduction_bottom_eV": 0.23, "mean_tensile_surface_stress_averaged_over_directions_N_per_m": -0.3, "outer_atoms_move_out_from_slab_middle_A": [{"Bi": -0.21}, {"Bi": -0.15}]}, "structure": {"cell": {"a": 15.268, "b": 5.613, "c": 11.163, "beta": 130.96}, "sites": [["Bi", "4c", 0.0208, 0, 0.6933], ["Bi", "4c", 0.1546, 0.5049, 0.6464], ["Bi", "4c", 0.16, 0.5799, 0.9946], ["Zn", "2a", 0, 0.0087, 0], ["S", "4c", 0.1507, 0.4595, 0.2906], ["O", "2b", 0, 0.2734, 0.5], ["O", "2b", 0, 0.7549, 0.5], ["O", "4c", 0.0696, 0.4878, 0.3207], ["O", "4c", 0.0909, 0.9307, 0.9482], ["O", "4c", 0.1167, 0.2433, 0.1903], ["O", "4c", 0.1381, 0.6706, 0.199], ["O", "4c", 0.163, 0.7319, 0.8139], ["O", "4c", 0.1727, 0.2353, 0.8168], ["O", "4c", 0.2288, 0.9341, 0.5624]], "relaxed_in": "r²SCAN", "starting_structure": "a guess, made by putting other elements into another crystal's structure, and relaxing or resizing it with learned potentials", "slab": {"atoms": 75, "thickness_A": 22.9, "surface_cell": {"a": 5.61, "b": 8.89, "gamma": 108.4}}}, "ground_state": {"method": "r²SCAN", "program": "dft", "energy_above_hull_meV_per_atom": 0, "magnetic_order": "none"}, "notes_on_the_results": {"notes": ["Relaxing moves O atoms by up to 1.2 Å, so the values are of a face that has rearranged, and may no longer end as it was cut.", "The lowest of the face's empty states lies only 1.30 eV under the lower of the two vacuum levels. If it's on that side, it may reach well outside the face.", "The values leave out spin–orbit coupling, which takes the crystal's gap from 3.48 to 3.11 eV, and can move both band edges.", "The remaining notes are on the crystal's structure and ground state.", "Without spin–orbit coupling, a wide gap in r²SCAN of an oxide of Bi is typically within about 10% of the measured edge of absorption."]}, "run_times": {"this_property": ["The learned potential PET-OMat, first guess at the structure, which DFT may not use (25 atoms): 15 s on 4 vCPUs (Intel Xeon).", "The learned potential PET-OMat, screening and relaxations of candidate slabs, 3 runs (at most 128 atoms): from 5.0 min (1 face) to 11 min (15 faces) on 16 vCPUs (AMD EPYC), summing to 21 min.", "r²SCAN relaxation in a fixed cell, 6 runs (6 k-points, cell with vacuum): from 56 s (50 atoms, 9 steps) to 2.1 min (75 atoms, 8 steps) on 16 vCPUs (Intel Xeon), summing to 8.6 min.", "r²SCAN single point, 11 runs (cell with vacuum): from 19 s (50 atoms, 6 k-points) to 1.7 min (75 atoms, 12 k-points) on 16 vCPUs (Intel Xeon), summing to 8.4 min.", "r²SCAN single point, 3 runs (25 atoms): from 67 s (36 k-points) to 84 s (48 k-points) on 4 vCPUs (Intel Xeon), summing to 3.6 min.", "r²SCAN single point with band energies, 3 runs (75 atoms, cell with vacuum): from 2.3 min (8 k-points, bands at 18 k-points) to 3.6 min (12 k-points, bands at 29 k-points) on 16 vCPUs (Intel Xeon), summing to 8.2 min.", "r²SCAN single point with band energies (25 atoms, 24 k-points, bands at 1 k-point): 45 s on 4 vCPUs (Intel Xeon).", "HSE06 single point with band energies (25 atoms, 24 k-points, bands at 2 k-points): 69 s on 16 vCPUs (Intel Xeon).", "HSE06 single point, 3 runs (50 atoms, 6 k-points, cell with vacuum): 2.3 to 3.1 min each on 16 vCPUs (Intel Xeon), summing to 8.2 min.", "Together these used 15 vCPU-hours.", "These runs were for 3 cuts of its faces together."]}}